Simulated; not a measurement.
{"formula": "Fe2Ti3Sb(PO4)6", "space_group": "P1", "property": "relaxed structure and formation energy", "method": {"name": "r²SCAN+U (U = 2.5 eV on Fe and 1.4 eV on Ti)", "program": "dft", "known_error": "On oxides and halides with a U in our tests, it missed measured formation enthalpies by 0.03 eV per atom and volumes by 1% on average. Its competing phases and elements may have used any of our builds. Put on one zero, their energies agreed within 0.13 meV per atom in nine of ten, but about one magnetic run in fifty ended in another state."}, "notes": ["A learned potential took the relaxation's first steps, and DFT finished it. No distortion of lower symmetry was looked for, except any that an order of spins or orbitals brings, so the crystal may be unstable against one.", "The values with spin–orbit coupling rest on a further run, with no atom moved and the spins started along c. All the others leave it out.", "The hull is built from a list of measured and predicted phases of these elements, in the same method. Most of those were relaxed by a learned potential and then loosely by DFT, which in a few left the potential's cell as it was.", "The energies of the metals with a U, and of O₂, F₂ and Cl₂, each have a shift that is fitted to measured formation enthalpies.", "A label such as Fe1 counts that element's sites, in the structure's order.", "The formation energy is relative to Fe's fitted energy, Ti's fitted energy, rhombohedral Sb, black P (measured enthalpies usually start from red P or else from white P, which lies higher) and O₂'s fitted energy.", "In our tests on oxides, the gap in r²SCAN with a U missed measured ones by 0.5 eV on average, and was about as often too wide as too narrow.", "r²SCAN+U can choose the wrong magnetic order, or give one to a crystal that really has none.", "With a U, an order of the d orbitals can distort a crystal far more than it really does."], "caution": "Some of these results are doubtful; see the notes after them.", "values": {"formation_energy_eV_per_atom": -2.52, "energy_above_hull_meV_per_atom": 53, "band_gap_eV": 0.99, "gap_is_direct": false, "least_direct_gap_eV": 1.0, "density_g_per_cm3": 3.51, "volume_Å3_per_atom": 12.44, "magnetic_order": "ferromagnetic", "kind_of_order_is_decided_in_this_method": false, "net_moment_μB_per_formula_unit": 9.0, "formation_energy_with_spin_orbit_eV_per_atom": -2.518, "band_gap_with_spin_orbit_eV": 0.99, "dimensions_of_bonding": 3, "is_polar": true, "nearest_neighbours_Å": {"P–O": 1.5, "Ti–O": 1.87, "Fe–O": 2.1, "Sb–O": 2.18}, "neighbours": {"Fe1": "6 O at 2.10 to 2.21 Å [FeO₆ octahedron, angles 76 to 104°]", "Fe2": "6 O at 2.16 to 2.29 Å", "Ti1": "6 O (3 at 1.88, 2 at 2.05 and 1 at 2.11 Å) [TiO₆ octahedron, uneven bonds, angles 76 to 98°]", "Ti2": "6 O at 1.87 to 2.01 Å [TiO₆ octahedron, angles 77 to 100°]", "Ti3": "6 O at 2.02 to 2.12 Å [TiO₆ octahedron, angles 78 to 105°]", "Sb": "6 O at 2.18 to 2.29 Å", "P1, P2, P3, P4, P5 and P6": "4 O at 1.50 to 1.56 Å", "O1, O4, O8, O12, O13, O16, O17, O20 and O21": "1 P at 1.51 to 1.56 Å and 1 Ti at 1.87 to 2.03 Å (P–O–Ti 145 to 167°)", "O2, O7 and O22": "1 P at 1.55 to 1.56 Å, 1 Fe at 2.14 to 2.21 Å and 1 Sb at 2.18 to 2.26 Å", "O3, O6, O9, O10, O14, O15, O18, O19 and O24": "1 P at 1.53 to 1.55 Å, 1 Ti at 1.97 to 2.12 Å and 1 Fe at 2.10 to 2.29 Å", "O5, O11 and O23": "1 P at 1.50 to 1.51 Å and 1 Sb at 2.24 to 2.29 Å (P–O–Sb 121 to 124°)"}, "shortest_distances_of_other_pairs_Å": {"Fe–Ti": 2.92, "Fe–Sb": 3.09, "Ti–Sb": 3.93}, "lowest_mixture_of_other_formulas": [{"formula": "FeTi4(PO4)6", "space_group": "R-3", "share_of_atoms": 0.729, "formation_energy_eV_per_atom": -2.76, "structure_is_from": "the Materials Project"}, {"formula": "Fe3(PO4)2", "space_group": "P2_1/c", "share_of_atoms": 0.15, "formation_energy_eV_per_atom": -2.156, "structure_is_from": "the Materials Project"}, {"formula": "SbPO4", "space_group": "P2_1/m", "share_of_atoms": 0.111, "formation_energy_eV_per_atom": -2.124, "structure_is_from": "the Materials Project"}, {"formula": "Sb", "share_of_atoms": 0.009}], "energy_above_that_mixture_meV_per_atom": 53}, "structure": {"cell": {"a": 8.404, "b": 8.476, "c": 8.479, "alpha": 61.98, "beta": 62.28, "gamma": 62.31}, "sites": [["Fe", "1a", 0, 0, 0], ["Fe", "1a", 0.497, 0.5015, 0.4952], ["Ti", "1a", 0.3453, 0.344, 0.3447], ["Ti", "1a", 0.6479, 0.6482, 0.6517], ["Ti", "1a", 0.855, 0.8592, 0.8555], ["Sb", "1a", 0.1482, 0.151, 0.1557], ["P", "1a", 0.0551, 0.7431, 0.4581], ["P", "1a", 0.2468, 0.5566, 0.9307], ["P", "1a", 0.4521, 0.053, 0.7459], ["P", "1a", 0.5566, 0.9298, 0.2494], ["P", "1a", 0.7439, 0.4536, 0.0544], ["P", "1a", 0.9262, 0.2514, 0.5541], ["O", "1a", 0.0304, 0.8044, 0.6116], ["O", "1a", 0.0542, 0.9038, 0.2666], ["O", "1a", 0.0924, 0.7459, 0.9411], ["O", "1a", 0.1008, 0.3199, 0.4685], ["O", "1a", 0.1817, 0.4228, 0.9234], ["O", "1a", 0.2451, 0.5808, 0.4288], ["O", "1a", 0.2592, 0.0551, 0.9058], ["O", "1a", 0.3138, 0.4742, 0.105], ["O", "1a", 0.4102, 0.5909, 0.7451], ["O", "1a", 0.4228, 0.2385, 0.5805], ["O", "1a", 0.4256, 0.9138, 0.1871], ["O", "1a", 0.4688, 0.1056, 0.3141], ["O", "1a", 0.5123, 0.885, 0.683], ["O", "1a", 0.5798, 0.4237, 0.2423], ["O", "1a", 0.5926, 0.747, 0.4142], ["O", "1a", 0.6076, 0.032, 0.8047], ["O", "1a", 0.6789, 0.5045, 0.8899], ["O", "1a", 0.7386, 0.4135, 0.5876], ["O", "1a", 0.7458, 0.9455, 0.0941], ["O", "1a", 0.8008, 0.6117, 0.0276], ["O", "1a", 0.8906, 0.6726, 0.518], ["O", "1a", 0.9047, 0.2612, 0.0612], ["O", "1a", 0.9152, 0.1882, 0.4213], ["O", "1a", 0.9416, 0.0962, 0.742]], "relaxed_in": "r²SCAN+U (U = 2.5 eV on Fe and 1.4 eV on Ti)", "before_relaxation": {"source": "a calculated one from the Materials Project", "space_group": "R3", "cell": {"a": 8.815, "c": 21.008}, "sites": [["Fe", "3a", 0, 0, 0], ["Fe", "3a", 0, 0, 0.4989], ["Ti", "3a", 0, 0, 0.1446], ["Ti", "3a", 0, 0, 0.3538], ["Ti", "3a", 0, 0, 0.646], ["Sb", "3a", 0, 0, 0.8537], ["P", "9b", 0.0008, 0.3052, 0.7485], ["P", "9b", 0.0101, 0.7154, 0.2509], ["O", "9b", 0.001, 0.224, 0.8124], ["O", "9b", 0.0051, 0.1744, 0.4181], ["O", "9b", 0.0232, 0.821, 0.9313], ["O", "9b", 0.0305, 0.8324, 0.3084], ["O", "9b", 0.1435, 0.475, 0.3586], ["O", "9b", 0.1426, 0.6695, 0.8563], ["O", "9b", 0.1672, 0.4891, 0.7405], ["O", "9b", 0.1743, 0.6932, 0.2428]]}}, "notes_on_the_results": {"notes": ["The crystal's relaxation began in space group R3 with 36 atoms in the primitive cell, and didn't keep that symmetry.", "Through its 6 O, Fe1 shares faces with 1 Ti and 1 Sb, and corners with 6 P. Through its 6 O, Fe2 shares faces with 2 Ti, and corners with 6 P. Through its 6 O, each Ti shares a face with 1 Fe, and corners with 6 P. Through its 6 O, Sb shares a face with 1 Fe, and corners with 6 P. Through its 4 O, each P shares corners with 2 Fe, 3 Ti and 1 Sb.", "No other structure of this formula was found to lie lower.", "The magnetic order is undecided, since the lowest states are too close to rank with confidence.", "Occupations of the d shells' natural orbitals, out of 1 for each spin, with U = 2.5 eV on Fe and 1.4 eV on Ti: Fe1, majority 1.00 × 3, 0.99 × 2 and minority 0.98, 0.09, 0.07, 0.03, 0.02; Fe2, majority 1.00 × 4, 0.99 and minority 0.99, 0.09, 0.06, 0.02 × 2; Ti3, majority 0.97, 0.20 × 2, 0.10 × 2 and minority 0.19, 0.18, 0.09 × 2, 0.06; Ti2, majority 0.28, 0.27, 0.17 × 2, 0.16 and minority 0.28, 0.27, 0.17 × 2, 0.14. Other sites are left out.", "The electrons with a U may settle in several states, and this is the lowest that a search found in this cell. The orbitals with a U have less symmetry than the starting structure, and the atoms were free to follow.", "The band gap runs from the top of the valence bands at the zone-boundary point k = (0.5, 0.5, 0.5) in the majority spin to the bottom of the conduction bands at the zone-boundary point k = (0.5, 0, 0.5) in the other. The least direct gap within one spin lies at the zone-boundary point k = (0.5, 0.5, 0.5). Here k is in the reciprocal axes of the conventional cell."]}, "run_times": {"relaxation_and_ground_state": ["The learned potential PET-OMat, first guess at the structure, which DFT may not use (36 atoms): 15 s on 4 vCPUs (AMD EPYC).", "r²SCAN+U single point, 2 runs (36 atoms, 3×3×3 k-mesh, spin-polarised): 55 s to 6.1 min each on 16 vCPUs.", "r²SCAN+U search for the lowest filling of the orbitals, 3 runs (36 atoms, spin-polarised, light settings): from 7.9 min (8 k-points) to 26 min (9 k-points) on 4 vCPUs (AMD EPYC), summing to 59 min.", "r²SCAN+U single point, 46 runs: from 24 s (36 atoms, 48 k-points, light settings) to 12 min (72 atoms, 72 k-points, spin-polarised) on 16 vCPUs (AMD EPYC), summing to 2.1 h.", "r²SCAN+U relaxation, 6 runs (36 atoms, spin-polarised): from 4.1 min (108 k-points, 2 steps) to 27 min (98 k-points, 15 steps) on 16 vCPUs (AMD EPYC), summing to 59 min.", "r²SCAN+U single point with band energies, 3 runs (36 atoms, spin-polarised): from 42 s (3×3×3 k-mesh, bands at 19 k-points) to 4.3 min (144 k-points, bands at 162 k-points) on 16 vCPUs (AMD EPYC), summing to 8.2 min.", "r²SCAN+U+SOC single point with band energies (36 atoms, 3×3×3 k-mesh, bands at 19 k-points): 3.4 min on 16 vCPUs (AMD EPYC).", "Together these used 59 vCPU-hours."]}}